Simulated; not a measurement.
{"formula": "Fe3O4", "space_group": "Fd-3m", "property": "sound speeds, the Debye temperature, and rough estimates of the thermal conductivity", "method": {"name": "Christoffel's equation for sound, starting from the crystal as relaxed in r²SCAN+D3", "program": "dft", "in_general": "The elastic constants, from strained cells in the ground state's own method, give the speeds and the Debye temperature. Cahill's model gives the conductivity of a glass, and Slack's formula a rough one for the crystal, with no scattering calculated and the anharmonicity guessed from Poisson's ratio. In our test on 51 measured crystals, with r²SCAN's elastic constants, Slack's was typically off by a factor of 2.6, either way. The ground state's own program gives the stresses. Our own scripts fit the elastic constants to them, and apply the published formulas.", "caveats": ["The ground state's runs didn't search the filling of the open d or f shell, so a state of lower energy, perhaps with a gap, may have been missed."]}, "caution": "Some of these results are doubtful; see the notes after them.", "structure": {"origin_choice": 2, "cell": {"a": 8.334}, "sites": [["Fe", "8a", 0.125, 0.125, 0.125], ["Fe", "16d", 0.5, 0.5, 0.5], ["O", "32e", 0.2547, 0.2547, 0.2547]], "relaxed_in": "r²SCAN+D3", "starting_structure": "a measured one from the Crystallography Open Database"}, "values": {"longitudinal_sound_speed_of_a_polycrystal_in_km/s": null, "shear_sound_speed_of_a_polycrystal_in_km/s": null, "Debye_mean_of_the_sound_speeds_in_km/s": null, "highest_sound_speed_in_any_direction_in_km/s": null, "lowest_sound_speed_in_any_direction_in_km/s": null, "acoustic_impedance_of_a_polycrystal_in_MRayl": null, "Debye_temperature_from_the_elastic_constants_in_K": null, "least_lattice_thermal_conductivity_at_300_K_by_Cahill's_model_in_W/(m_K)": null, "lattice_thermal_conductivity_at_300_K_by_Slack's_formula_in_W/(m_K)": null}, "notes_on_the_results": {"notes": ["Sound, from the elastic constants by the DFT code's r²SCAN+D3: not settled, since a strained cell's calculation failed."], "on_the_method": {"caveats": ["D3's coefficients change steeply with this crystal's size, which may have given it a false cell, energy, modulus or magnetic order."]}}, "run_times": {"this_calculation": ["r²SCAN+D3 relaxation in a fixed cell for the elastic constants (14 atoms, 12×12×12 k-mesh, spin-polarised, 6 steps): 5.5 min on 16 vCPUs (AMD EPYC).", "r²SCAN+D3 relaxation in a fixed cell for the elastic constants, with its SCF unconverged, 4 runs (14 atoms, 12×12×12 k-mesh, spin-polarised): from 3.7 min to 14 min on 16 vCPUs, summing to 39 min.", "Together these used 12 vCPU-hours."]}}